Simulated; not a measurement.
{"formula": "ScSi", "space_group": "Cmcm", "property": "relaxed structure and ground state", "method": {"name": "B3LYP", "program": "dft", "in_general": "The crystal is relaxed with density functional theory in a plane-wave PAW code, using B3LYP, a hybrid functional that was fitted to molecules, with a fifth of exact exchange, with spin. DFT starts from a learned potential's guess (PET-MAD or PET-OMat) where that lies near the starting structure, and from the starting structure too where the guess goes far. A few collinear magnetic orders are tried wherever a moment survives, and the relaxation keeps the starting symmetry unless such an order lowers it. All this is at 0 K, for perfectly ordered crystals, without zero-point energy, spin–orbit coupling, a Hubbard U or long-range dispersion forces. Here r²SCAN relaxes each crystal first and searches its magnetic orders. B3LYP then relaxes it again on a coarser k-mesh, and its energy is corrected to the usual mesh by the change that r²SCAN shows between the two. In HSE06, where we tested it, that leaves an error of about 2 meV per atom in an insulator, and up to 20 in a metal. Where both functionals give a crystal no moments and a gap of over 0.15 eV, and r²SCAN shows that the coarser mesh displaces its structure, that is corrected in the same way."}, "notes": ["B3LYP began from r²SCAN's result, and ran on a coarser k-mesh. Its energy is corrected to the usual mesh by the change that r²SCAN shows between the two, which in a metal leaves it uncertain by 5 to 20 meV per atom."], "values": {"volume_Å3_per_atom": 18.4, "density_g_per_cm3": 3.3, "formation_energy_eV_per_atom": -0.746, "band_gap_eV": 0.0, "magnetic_order": "none"}, "structure": {"cell": {"a": 4.027, "b": 9.938, "c": 3.678}, "sites": [["Sc", "4c", 0, 0.1385, 0.25], ["Si", "4c", 0, 0.4173, 0.25]], "relaxed_in": "B3LYP", "starting_structure": "a calculated one from the Materials Project", "before_relaxation": {"space_group": "Cmcm", "cell": {"a": 3.994, "b": 9.907, "c": 3.667}, "sites": [["Sc", "4c", 0, 0.1392, 0.25], ["Si", "4c", 0, 0.4194, 0.25]]}}, "notes_on_the_results": {"notes": ["Relaxed ScSi: space group Cmcm, 4 atoms in the primitive cell, 18.40 Å³ per atom, 3.30 g/cm³", "Neighbours: Sc has 7 Si (1 at 2.77, 4 at 2.78 and 2 at 2.98 Å) and 8 Sc (2 at 3.31, 4 at 3.51 and 2 at 3.68 Å). Si has 2 Si at 2.47 Å (96° apart) and 7 Sc (1 at 2.77, 4 at 2.78 and 2 at 2.98 Å).", "Formation energy: −0.746 eV per atom, from hcp Sc (space group P6_3/mmc, ferromagnetic in the lowest state that our search found in B3LYP, unlike the real metal) and Si (space group Fd-3m).", "Magnetism: no moments. No lower state with moments came from a search in r²SCAN.", "r²SCAN had relaxed the crystal to 18.08 Å³ per atom.", "Band gap (B3LYP): none, so it is a metal."]}, "run_times": {"this_calculation": ["r²SCAN single point, 14 runs: from 4 s (4 atoms, 144 k-points, spin-polarised) to 20 s (8 atoms, 270 k-points, spin-polarised, light settings) on 4 vCPUs, summing to 1.9 min.", "r²SCAN relaxation, 2 runs (4 atoms): 7 s (480 k-points, 6 steps) and 33 s (2,880 k-points, 5 steps) on 4 vCPUs (Intel Xeon).", "B3LYP relaxation (4 atoms, 384 k-points, 6 steps): 5.1 min on 16 vCPUs (Intel Xeon).", "Together these used 92 vCPU-minutes."]}}